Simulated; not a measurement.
{"formula": "Ba2CaCoFe2F14", "space_group": "C2/c", "property": "orbital make-up of the electronic states", "method": {"name": "r²SCAN+U (U = 2.3 eV on Co and 2.5 eV on Fe), with Löwdin's projections of the states", "program": "our DFT code", "known_error": "In our tests on eleven compounds of Cr to Ni, VASP's U, which acts on other orbitals than our DFT code's, gave the d states 1 to 9 points more of the valence edge, in one made the lowest empty state another band's, and moved the d states' centre up by up to 0.4 eV and the anion's p down by up to 0.6 in the five where those were compared, while another choice of orbitals often changes a share by 10 to 60% of itself."}, "notes": ["Our DFT code projects the states on free atoms' orbitals, made orthogonal by Löwdin's method, and our own script averages over energy, so counts and shares are approximate.", "A shell's centre is the mean energy of the middle 80% of its filled states, over all its element's atoms, and its marks are the means around their 10% and 90% points. Its count includes its share of the bonds, so a formally empty shell has one too.", "What a shell has below the lowest energy that is counted, as in the 2s bands of N, O and F, is left out, so its count can be short.", "Energies are from the valence-band top, and states are counted down to −12 eV, or −17 for Ba 5p. A shell may have gaps between its marks, so its centre is a mean and needn't be a level. Weight in a distant band can pull a mark far out, and the centre too.", "The U lowers the filled states of the shell that it acts on and raises the empty ones, so these figures depend on its size.", "The shares of the highest filled and the lowest empty state are means over any states that are degenerate with them. Those within 0.3 eV can differ, since a flatter band nearby can outweigh that state.", "Most metals' empty p shells aren't projected on, so their neighbours' counts and shares take in part of that weight.", "The empty d shells of Ba and Ca are projected on for the shares, and not for the counts.", "The d shells of Ba and Ca are wide enough to take in part of the neighbours' states, so their weight in the filled states can be too high.", "These states are calculated without spin–orbit coupling, which would split Ba 5p.", "The remaining notes are on the crystal's structure and ground state.", "In our tests on five chlorides and bromides, the gap in r²SCAN with a U was up to 1.5 eV too narrow. We have tested no fluoride, whose gap may be several eV too narrow.", "r²SCAN+U can choose the wrong magnetic order, or give one to a crystal that really has none."], "caution": "The crystal's structure or ground state is in some doubt; see the notes after the results.", "values": {"filled_shells": {"Ba 5p": {"electrons_per_atom": 6.0, "centre_eV": -10.72, "lower_mark_eV": -10.8, "upper_mark_eV": -9.8}, "Co 3d": {"electrons_per_atom": 7.1, "centre_eV": -2.07, "lower_mark_eV": -5.2, "upper_mark_eV": -0.1}, "Fe 3d": {"electrons_per_atom": 5.5, "centre_eV": -6.62, "lower_mark_eV": -7.7, "upper_mark_eV": -2.7}, "F 2p": {"electrons_per_atom": 5.7, "centre_eV": -3.72, "lower_mark_eV": -5.5, "upper_mark_eV": -2.4}}, "shares_within_0.3_eV_of_the_valence_band_top_percent": {"Co 3d": 87, "F 2p": 13}, "shares_within_0.3_eV_of_the_conduction_band_bottom_percent": {"Fe 3d": 92, "F 2p": 7}, "shares_of_the_highest_filled_state_percent": {"Co 3d": 85, "F 2p": 14}, "shares_of_the_lowest_empty_state_percent": {"Fe 3d": 93, "F 2p": 6}, "other_spins_edge_below_the_valence_band_top_eV": 0.78, "other_spins_edge_above_the_conduction_band_bottom_eV": 1.82, "top_and_bottom_have_opposite_spins": true}, "structure": {"cell": {"a": 13.73, "b": 5.35, "c": 14.85, "beta": 91.01}, "sites": [["Ba", "8f", 0.1926, 0.4513, 0.1197], ["Ca", "4e", 0, 0.9415, 0.25], ["Co", "4a", 0, 0, 0], ["Fe", "8f", 0.1172, 0.4926, 0.3764], ["F", "8f", 0.0119, 0.4102, 0.6577], ["F", "8f", 0.0551, 0.0891, 0.1199], ["F", "8f", 0.0836, 0.3141, 0.4848], ["F", "8f", 0.1238, 0.2001, 0.9524], ["F", "8f", 0.1267, 0.2144, 0.2957], ["F", "8f", 0.1609, 0.2883, 0.778], ["F", "8f", 0.2497, 0.0528, 0.586]], "relaxed_in": "r²SCAN+U (U = 2.3 eV on Co and 2.5 eV on Fe)", "starting_structure": "a calculated one from the Materials Project"}, "ground_state": {"method": "r²SCAN+U", "program": "our DFT code", "energy_above_hull_meV_per_atom": 0, "magnetic_order": "ferrimagnetic", "kind_of_order_is_decided_in_this_method": false}, "notes_on_the_results": {"notes": ["The highest energy at which Ba 5p holds most of the states is −10.55 eV, and the next band begins 2.70 eV above that.", "The remaining notes are on the crystal's structure and ground state.", "The magnetic order is undecided, since the lowest states are too close to rank with confidence.", "The electrons with a U may settle in several states, and this is the lowest that a search found in this cell."]}, "run_times": {"this_property": ["Our DFT code, r²SCAN+U single point with density of states, 2 runs (40 atoms, 75 k-points, 484-point k-mesh for the density of states, spin-polarised): 6.2 to 6.5 min each on 16 vCPUs (AMD EPYC).", "Of these, the runs added for the analysis of the shells (methods run: r²SCAN+U) used 98 vCPU-minutes.", "Of these, the runs added for the analysis of the band edges (methods run: r²SCAN+U) used 1.7 vCPU-hours.", "A calculation may also rest on runs that weren't added for it."]}}